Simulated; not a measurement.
{"material": "amorphous C₄₃H₂₉N₁₅Si₁₃ at 1.940 g/cm³", "nominal_atomic_percent": {"C": 43.0, "H": 29.0, "N": 15.0, "Si": 13.0}, "how_its_cells_were_made": "Learned potentials (NEPs) cooled 6 melts of about 126 atoms (starting temperature 3700 to 4000 K) at 8.1 to 35 K/ps, at the stated density. Of several coolings of each, the amorphous one of lowest energy was annealed by the learned potential PET-MAD. The amorphous ones were 6 from NEP89. VASP, in r²SCAN+rVV10 without spin, then relaxed each glass's atoms at 0 K. Springs hindered gas molecules from forming while it was hot. The density is an input. So fast a quench leaves far more dangling bonds than a real film has, and the composition may really crystallise or unmix.", "remarks": ["Some of these results are doubtful; see the notes after them."], "cell": "Number 6 of 6. One cell's values scatter about the glass's.", "atoms_in_the_cell": {"C": 53, "H": 36, "N": 18, "Si": 16}, "structure": {"method": "A learned potential's quench, last relaxed in r²SCAN+rVV10 by our DFT code.", "cubic_cell_side_angstrom": 10.556, "positions_angstrom": {"C": [[0.18, 5.07, 10.2], [3.27, 4.72, 2.95], [1.05, 3.65, 2.92], [5.4, 5.98, 3.03], [9.35, 1.82, 7.39], [2.66, 5.75, 3.73], [1.3, 5.72, 4.07], [2.44, 10.39, 2.49], [4.07, 6.36, 9.08], [0.48, 4.69, 3.72], [0.11, 9.39, 1.95], [9.03, 6.42, 1.81], [9.6, 4.6, 4.23], [5.34, 2.93, 8.31], [4.45, 0.47, 7.79], [6.49, 6.99, 1.21], [4.68, 4.09, 8.77], [2.1, 1.26, 5.4], [1.35, 0.53, 9.33], [10.33, 1.11, 6.53], [2.78, 5.98, 9.61], [1.96, 1.82, 9.52], [0.98, 1.7, 6.28], [2.24, 8.32, 10.12], [4.67, 4.84, 2.59], [7.05, 8.58, 9.93], [4.42, 1.73, 8.58], [9.86, 7.37, 10.19], [5.01, 5.45, 8.7], [2.39, 3.69, 2.54], [0.48, 6.43, 10.2], [6.73, 6.31, 2.41], [2.47, 4.61, 9.68], [0.98, 2.73, 9.89], [4.75, 7.02, 3.82], [8.67, 5.81, 4.13], [8.76, 7.07, 0.61], [0.22, 2.49, 2.5], [5.18, 3.61, 1.82], [3.43, 3.7, 9.27], [5.93, 3.34, 0.67], [1.18, 4.12, 9.99], [1.8, 6.9, 9.99], [3.39, 8.47, 0.54], [7.46, 7.52, 0.37], [1.29, 9.93, 2.13], [9.45, 2.44, 8.6], [3.24, 2.32, 9.18], [8.5, 6.59, 5.21], [0.01, 0.57, 9.57], [3.43, 6.84, 4.14], [10.22, 2.03, 9.82], [8.08, 6.14, 2.8]], "H": [[4.24, 10.11, 8.34], [9.66, 4.33, 5.29], [5.97, 5.77, 8.32], [4.28, 7.41, 8.91], [10.49, 1.91, 3.38], [2.92, 7.57, 4.75], [9.71, 4.76, 10.34], [9.06, 6.24, 6.09], [4.25, 2.55, 4.69], [0.77, 1.86, 1.8], [1.88, 10.26, 8.9], [3.99, 2.96, 6.22], [4.29, 8.06, 0.09], [9.86, 2.83, 2.03], [7.02, 8.23, 8.9], [0.07, 8.3, 1.97], [5.77, 8.26, 7.17], [9.56, 2.21, 0.12], [10.24, 8.36, 10.43], [3.22, 7.84, 1.42], [8.0, 3.17, 2.24], [2.57, 8.66, 9.14], [8.65, 6.77, 8.56], [6.02, 6.73, 6.64], [2.71, 2.9, 1.87], [5.45, 7.17, 0.97], [1.41, 8.96, 10.38], [0.9, 6.55, 4.64], [6.02, 8.88, 10.16], [10.07, 6.16, 2.02], [1.16, 2.67, 6.76], [2.39, 2.15, 4.83], [4.53, 2.77, 2.07], [8.61, 3.08, 8.88], [9.12, 3.76, 3.75], [6.59, 4.12, 0.3]], "N": [[6.61, 1.15, 3.29], [0.78, 8.96, 7.63], [4.53, 2.32, 5.64], [3.93, 9.88, 4.93], [9.56, 10.17, 9.33], [0.97, 9.3, 5.0], [5.21, 9.47, 2.49], [6.5, 2.94, 7.52], [8.87, 9.14, 6.51], [9.32, 7.48, 8.84], [7.11, 0.97, 9.31], [6.73, 3.64, 4.56], [9.02, 10.5, 4.08], [6.48, 7.59, 6.91], [7.06, 1.11, 5.97], [6.76, 9.18, 4.66], [7.92, 10.44, 1.31], [5.12, 0.61, 0.76]], "Si": [[2.26, 10.27, 4.39], [5.16, 8.86, 4.09], [1.7, 8.35, 6.46], [7.98, 10.22, 10.06], [9.76, 8.9, 8.04], [3.95, 10.0, 1.42], [6.87, 2.86, 3.13], [9.15, 10.2, 2.44], [10.05, 10.07, 5.56], [5.7, 1.7, 10.1], [7.53, 1.52, 7.62], [7.35, 0.23, 4.59], [7.64, 8.14, 5.76], [6.27, 0.13, 1.96], [3.84, 0.62, 6.14], [6.29, 2.66, 5.81]]}}, "density": {"method": "It's an input.", "g_per_cm3": 1.94}, "pressure": {"method": "The static pressure at that density, in r²SCAN+rVV10 by our DFT code.", "known_error": "It was within 1.5 GPa of VASP's in 19 films. It depends on the quench, and isn't a prediction of a deposited film's stress.", "gpa": 0.5}, "thermal_conductivity": {"method": "Calculated by the harmonic theory of Allen and Feldman, in r²SCAN+rVV10 without spin, by our plane-wave PAW DFT code. That relaxed the cell's atoms again at its volume, to 0.003 eV/Å, and found its force constants by perturbation theory, at 500 eV and the k-point (¼, ¼, ¼). They were interpolated to 4×4×4 wavevectors. The long-ranged forces of the Born charges are left out in this cell, where the filled and empty levels at that k-point, which may be a defect's, lie within 0.5 eV, and the levels there are smeared by 0.05 eV. A mode's diffusivity sums its couplings to the others by the heat flux, and we gave that sum's delta function a Gaussian's standard deviation of 2.2 meV, which is four spacings of the lower half of the modes. The modes have Bose–Einstein statistics, and the structure is frozen at every temperature. Anharmonicity, the long free paths of sound waves, any electrons' heat and a film's interfaces are left out.", "known_error": "It failed its check, and can read far too low. For 17 films of silicon nitride, silicon and carbon at room temperature, it gave a median 0.7 of the measured value, and 0.4 to 1.0 for eight in ten. It told them apart no better than one constant does. Hydrogenated silicon came out at a third of the measured value, and a bulk diamond-like carbon at under a tenth. Three carbon films read 0.8 to 1.5 at room temperature, and 0.4 to 0.9 at 100 K.", "at_300_k_w_per_m_k": 0.838, "along_x_y_and_z_at_300_k_w_per_m_k": [1.08, 0.686, 0.751], "by_temperature_w_per_m_k": {"100 K": 0.363, "150 K": 0.536, "200 K": 0.666, "250 K": 0.764, "300 K": 0.838, "400 K": 0.938, "500 K": 0.999, "600 K": 1.04}}, "notes_on_the_results": {"remarks": ["The cells together hold free molecules, which a real film might lose: 1 C2H6."]}, "run_times": ["r²SCAN+rVV10 relaxation, perturbation theory and Allen–Feldman sums in our DFT code (123 atoms): 599 s on 16 vCPUs (AMD EPYC)."]}